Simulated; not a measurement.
{"formula": "Ba2HI2F", "space_group": "P-4m2", "property": "phonon spectrum", "method": {"name": "harmonic phonons by finite displacements in r²SCAN+rVV10", "program": "The DFT code for the forces and phonopy 4.13 for the interpolation, with our own scripts for the force constants and sums", "known_error": "In our tests of r²SCAN on insulators without moments, the highest optical frequency at Γ, without any longitudinal shift, was typically 1.3% from the measured one (91 crystals) and the entropy at 298 K 1.2% (62), with nine in ten within about 6 and 4%, but one soft polar mode was 30% too low."}, "notes": ["The force constants are from frozen waves at 8 distinct wavevectors, on a superlattice that is at least 13 Å across.", "The LO–TO splitting is from Born charges and ε∞ found by perturbation theory with r²SCAN.", "The optical frequencies at Γ are without the shift of the longitudinal modes.", "The sums over the modes are given whether or not the crystal survives to each temperature, and leave out anharmonicity and thermal expansion.", "An instability between the calculated wavevectors could be missed, as could a weak one to a uniform strain.", "The Debye temperature is that of a Debye spectrum with the same mean frequency, and can lie far from the usual one, which rests on the sound waves.", "The dispersion's lines are in the reciprocal axes of the conventional cell, and run from Γ up to the wave that doubles the primitive cell. A point with * is interpolated, which is least sure for the lowest branches, and can make a real mode imaginary. At ζ = 0 the longitudinal modes have their shift for that direction.", "The values leave out spin–orbit coupling.", "The remaining notes are on the crystal's structure and ground state.", "The gap of a halide in r²SCAN+rVV10 is typically 25 to 35% too narrow, by our tests.", "With spin–orbit coupling a gap in r²SCAN+rVV10 is usually too narrow, so it needn't be nearer the real one than the gap without."], "structure": {"cell": {"a": 4.689, "c": 7.743}, "sites": [["Ba", "2g", 0, 0.5, 0.1703], ["H", "1a", 0, 0, 0], ["I", "2g", 0, 0.5, 0.6567], ["F", "1b", 0.5, 0.5, 0]], "relaxed_in": "r²SCAN+rVV10", "starting_structure": "a calculated one from the Open Quantum Materials Database"}, "values": {"has_imaginary_modes": false, "highest_frequency_cm-1": 848, "optical_frequencies_at_gamma_cm-1": [68, 68, 75, 78, 89, 89, 104, 104, 104, 201, 201, 226, 747, 747, 788], "highest_longitudinal_frequency_at_gamma_cm-1": 848, "frequencies_at_zone_boundary_cm-1": {"Z": [34, 34, 50, 52, 52, 58, 95, 96, 96, 102, 102, 115, 201, 201, 243, 746, 746, 847], "X": [49, 53, 70, 70, 72, 72, 82, 82, 85, 86, 119, 128, 201, 215, 230, 747, 753, 817], "R": [52, 52, 59, 60, 72, 73, 82, 82, 93, 94, 122, 131, 201, 216, 227, 747, 753, 810], "M": [56, 56, 70, 70, 73, 73, 81, 84, 94, 95, 118, 131, 205, 213, 213, 727, 810, 810], "A": [64, 64, 64, 67, 71, 71, 84, 84, 99, 100, 118, 130, 205, 211, 211, 727, 799, 799]}, "dispersion_cm-1": {"(ζ, 0, 0)": {"ζ = 0": [0, 0, 0, 68, 68, 75, 78, 89, 102, 104, 104, 105, 201, 226, 231, 747, 788, 810], "ζ = 1/8*": [18, 19, 29, 64, 69, 74, 81, 88, 99, 103, 106, 109, 201, 224, 232, 747, 781, 814], "ζ = 1/4*": [35, 38, 55, 59, 65, 72, 86, 89, 92, 97, 111, 116, 201, 220, 232, 748, 768, 818], "ζ = 3/8*": [47, 56, 56, 60, 74, 75, 82, 84, 88, 90, 117, 124, 201, 216, 231, 748, 757, 818], "ζ = 1/2": [49, 53, 70, 70, 72, 72, 82, 82, 85, 86, 119, 128, 201, 215, 230, 747, 753, 817]}, "(ζ, ζ, 0)": {"ζ = 0": [0, 0, 0, 68, 68, 75, 78, 89, 102, 104, 104, 105, 201, 226, 231, 747, 788, 810], "ζ = 1/8*": [22, 25, 43, 61, 70, 71, 84, 89, 97, 101, 107, 110, 202, 223, 229, 749, 782, 810], "ζ = 1/4": [41, 46, 59, 60, 77, 78, 83, 86, 91, 101, 111, 117, 205, 217, 222, 745, 783, 809], "ζ = 3/8*": [52, 57, 61, 67, 71, 77, 81, 89, 93, 99, 115, 126, 206, 214, 216, 732, 800, 810], "ζ = 1/2": [56, 56, 70, 70, 73, 73, 81, 84, 94, 95, 118, 131, 205, 213, 213, 727, 810, 810]}, "(0, 0, ζ)": {"ζ = 0": [0, 0, 0, 68, 68, 78, 89, 89, 103, 104, 104, 104, 201, 201, 243, 747, 747, 848], "ζ = 1/8*": [11, 11, 14, 66, 66, 77, 90, 90, 100, 104, 104, 108, 201, 201, 243, 747, 747, 848], "ζ = 1/4*": [21, 21, 28, 61, 61, 72, 92, 92, 97, 103, 103, 112, 201, 201, 243, 746, 746, 848], "ζ = 3/8*": [30, 30, 41, 55, 55, 65, 95, 95, 95, 102, 102, 114, 201, 201, 243, 746, 746, 847], "ζ = 1/2": [34, 34, 50, 52, 52, 58, 95, 96, 96, 102, 102, 115, 201, 201, 243, 746, 746, 847]}}, "density_of_states": {"bin_width_cm-1": 50, "percent_of_modes": [7, 46, 13, 0, 17, 0, 0, 0, 0, 0, 0, 0, 0, 0, 5, 6, 5]}, "mean_frequency_cm-1": 218, "mean_frequency_by_element_cm-1": {"Ba": 90, "H": 774, "I": 73, "F": 209}, "debye_temperature_of_the_mean_frequency_K": 418, "widest_gap_cm-1": 484, "branch_groups": [{"branches": 12, "range_cm-1": [0, 131], "kinetic_energy_percent": {"I": 50, "Ba": 49}}, {"branches": 3, "range_cm-1": [200, 243], "kinetic_energy_percent": {"F": 95}}, {"branches": 3, "range_cm-1": [727, 848], "kinetic_energy_percent": {"H": 100}}], "zero_point_energy_meV_per_atom": 40.6, "vibrational_free_energy_meV_per_atom": {"50 K": 39, "100 K": 33, "200 K": 8, "298 K": -27, "600 K": -174, "1000 K": -426}, "vibrational_entropy_J_per_K_mol_atoms": {"50 K": 7.2, "100 K": 17.1, "200 K": 29.9, "298 K": 38.2, "600 K": 54.2, "1000 K": 66.6}, "isochoric_heat_capacity_J_per_K_mol_atoms": {"50 K": 11.2, "100 K": 16.8, "200 K": 20.1, "298 K": 21.7, "600 K": 23.8, "1000 K": 24.5}, "isochoric_specific_heat_at_298_K_J_per_g_K": 0.237, "mean_on_site_force_constant_N_per_m": {"Ba": 77, "H": 36, "I": 44, "F": 51}, "rms_displacement_along_one_axis_at_298_K_Å": {"Ba": 0.109, "H": 0.17, "I": 0.122, "F": 0.123}, "rms_displacement_along_one_axis_at_0_K_Å": {"Ba": 0.04, "H": 0.149, "I": 0.045, "F": 0.068}, "rms_displacement_by_axis_at_298_K_Å": {"Ba": {"c": 0.125, "perpendicular to c": 0.1}, "H": {"c": 0.174, "perpendicular to c": 0.168}, "I": {"c": 0.127, "perpendicular to c": 0.119}, "F": {"c": 0.125, "perpendicular to c": 0.122}}}, "ground_state": {"method": "r²SCAN+rVV10", "program": "dft", "energy_above_hull_meV_per_atom": 0, "magnetic_order": "none"}, "notes_on_the_results": {"notes": ["The zone's boundary is listed only where a wave doubles the cell. The softest mode there has 65% of its kinetic energy on Ba and 31% on I, and moves the atoms mostly perpendicular to c."]}, "run_times": {"this_property": ["r²SCAN+rVV10 single point, 31 runs: from 12 s (6 atoms, 64 k-points) to 32 s (12 atoms, 32 k-points) on 4 vCPUs (Intel Xeon), summing to 12 min.", "r²SCAN+rVV10 single point, 10 runs (24 atoms, 16 k-points): 11 to 22 s each on 16 vCPUs (Intel Xeon), summing to 2.5 min.", "r²SCAN DFPT permittivity and Born charges with their ground state (6 atoms, 75 k-points, further k-points of its own for the field's response): 19 s on 4 vCPUs (Intel Xeon).", "phonopy, phonon spectrum and thermal properties from given force constants (6 atoms): 2 s on 4 vCPUs (AMD EPYC).", "phonopy, phonon density of states from given force constants (6 atoms): 3 s on 4 vCPUs (AMD EPYC).", "phonopy, phonon dispersion from given force constants (6 atoms): 2 s on 4 vCPUs (AMD EPYC).", "Together these used 90 vCPU-minutes."]}}